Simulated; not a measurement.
{"conductor": "Cu (fcc)", "grain_boundary": "asymmetric 34.3° tilt boundary about [110], (-6 6 5)/(1 -1 -3)", "series": ["Asymmetric tilt boundaries about [110] in Cu (fcc)", "The asymmetric 34.3° tilt boundary about [110], (-6 6 5)/(1 -1 -3) in cubic conductors"], "method_of_the_energies": "Plane-wave PAW DFT in our DFT code, at 0 K, without vibrations or spin–orbit coupling. The periodic cell has 330 atoms, and two boundaries about 15 Å apart, which an inversion makes alike. r²SCAN relaxed its atoms (to 0.015 eV/Å, on a like mesh, and without the program's test for saddles) and its third vector. The energies are single points on a mesh of 56 k-points in the whole zone, in 2 layers along the normal, with a Gaussian smearing of 0.15 eV extrapolated to none, and with the search for lower electronic states on. Those in PBEsol and RPBE are on r²SCAN's structures, scaled evenly to each method's own bulk volume. The plane waves fade out smoothly around 450 eV in r²SCAN, 450 eV in PBEsol and 450 eV in RPBE. The boundary's energy is the excess over the perfect crystal, strained as each grain is, on the same k-points in the plane, so that much of their error cancels.", "method_of_the_resistance": "Landauer transmission at zero bias between two semi-infinite perfect crystals, from plane-wave PAW DFT in our DFT code, in r²SCAN, PBEsol and LAK (the meta-GGA of Lebeda, Aschebrock and Kümmel), all on one structure. The junction's potential comes from a slab of 506 atoms, with about 15 Å or more of each crystal, k-points that span 38 Å or more, a Gaussian smearing of 0.1 eV and no search for lower electronic states. Each crystal's potential comes from a bulk run of its own. The plane waves fade out smoothly around 450 eV in r²SCAN, 360 eV in PBEsol and 570 eV in LAK. The conductance per area, G, is averaged over the electrons' energies at 300 K, with the atoms at rest, and is summed over 38 inequivalent k-points in r²SCAN, on a fixed mesh of 18×4. With G₁ and G₂ the perfect crystals' ballistic conductances, the specific resistance is 1/G − (1/G₁ + 1/G₂)/2, a formula that takes the arriving electrons' directions to be randomised. 1 fΩ m² is 10⁻¹⁵ Ω m². The junction is one boundary of the periodic cell, cut midway to the next on each side, and not relaxed again. The program's second, refined self-consistent run was left out.", "structure_found_by": "Learned potentials only proposed the structures. 2 independent searches, and one more from their best, made 2,411 trials on the learned NEP89 and PET-MAD-XS, many with annealing, that varied the grains' slide and the boundary's number of atoms. The learned PET-MAD ranked the best. r²SCAN relaxed 5 candidates, and this is the lowest that ended soundly, as the relaxation's mesh ranked them. No larger repeat was tried, and the search kept the boundary to a layer about 10 Å thick.", "tests": "These tests began from our usual meshes, which have a single layer of k-points along the normal. We tested one randomly drawn high-angle boundary in each of nine conductors, in r²SCAN. Grains about 1.7 times as thick changed the energy by at most 3%. Outside MoSi2, they changed the resistance by 4% in Cu and by under 2% in the rest. In six, 18 Å of each crystal in place of 11, and a finer sum over k-points, each changed the resistance by under 1%. MoSi2's changed by 7% with a longer slab and by 2% with a finer sum. Searches twice as long, from other seeds, changed the energy by at most 1.9% for eight boundaries in elemental metals and eight in compounds, but two of their resistances by 5 and 9%. For one boundary each in CoAl, RhAl, IrAl, NiSi and NiSi2, 22 Å of each crystal in place of 15 changed the resistance by at most 0.4%, though a crystal's potential had strayed by up to 0.5 eV. On 15 ordered grain boundaries in 11 conductors, 25 Å of each crystal in the slab changed the resistance by at most 0.5%. As a second code, SIESTA with TBtrans repeated 21 of our smaller general boundaries and faults in PBEsol, on the same structures and by the same formula. Of those, 9 had guests, and all were drawn at random. Our DFT code's whole resistance differed from SIESTA's by a median 0.9%, and by at most 19%.", "lab_check": "This method missed its lab check. As a share of what measured polycrystals show for each boundary crossed, which is itself uncertain by up to twofold, the median resistance of three to five clean general boundaries was about 110% in Al, 30% in Cu and 30% in Ni. Against less certain measurements it was about 110% in Ag, 50% in Au and 90% in Mo. In Zn the search gave too few boundaries to compare. Earlier studies by this method missed too, as real boundaries in bulk metals resisted more than the calculated ones. These energies haven't been compared with measurements.", "geometry": {"chosen": "As one of a series of tilts about [110], with unlike planes on the two sides.", "lower grain": {"plane": "(-6 6 5)", "along_x": "[-1 -1 0]"}, "upper grain": {"plane": "(1 -1 -3)", "along_x": "[-1 -1 0]"}, "disorientation_deg": 34.3, "that_smallest_equivalent_rotation's_axis_from_the_boundary's_normal_deg": 90, "within_Brandon's_limit_of": "Σ27, at 2.7° from it", "largest_strain_of_either_grain_in_the_plane_percent": 0.51, "r²SCAN_lattice_constants_A": [3.576, 3.576, 3.576]}, "doubts": ["Some of these results are doubtful; see the notes after them."], "energy_J_m2": {"r²SCAN": 0.78, "PBEsol": 0.81, "RPBE": 0.63}, "resistance": {"r²SCAN": {"specific_resistance_fOhm_m2": 0.179, "conductance_per_fOhm_m2": 0.9358, "perfect_crystal's_ballistic_conductance_per_fOhm_m2": {"lower grain": 1.11, "upper grain": 1.14}, "percent_of_channels_reflected": {"lower grain": 15.8, "upper grain": 17.6}, "percent_that_must_reflect_for_want_of_a_channel_at_the_same_wavevector_of_this_cell": {"lower grain": 2.0, "upper grain": 5.0}, "change_in_the_resistance_on_every_other_k_point_percent": 4.4}, "PBEsol": {"specific_resistance_fOhm_m2": 0.178, "conductance_per_fOhm_m2": 0.9365, "perfect_crystal's_ballistic_conductance_per_fOhm_m2": {"lower grain": 1.11, "upper grain": 1.14}, "percent_of_channels_reflected": {"lower grain": 15.6, "upper grain": 17.7}, "percent_that_must_reflect_for_want_of_a_channel_at_the_same_wavevector_of_this_cell": {"lower grain": 2.0, "upper grain": 5.0}, "change_in_the_resistance_on_every_other_k_point_percent": 4.0}, "LAK": {"specific_resistance_fOhm_m2": 0.183, "conductance_per_fOhm_m2": 0.9307, "perfect_crystal's_ballistic_conductance_per_fOhm_m2": {"lower grain": 1.11, "upper grain": 1.13}, "percent_of_channels_reflected": {"lower grain": 16.2, "upper grain": 18.0}, "percent_that_must_reflect_for_want_of_a_channel_at_the_same_wavevector_of_this_cell": {"lower grain": 3.0, "upper grain": 5.0}, "change_in_the_resistance_on_every_other_k_point_percent": 6.0}}, "its_range_across_methods_as_percent_of_their_mean": 3.0, "resistivity_that_one_such_boundary_across_a_line_every_10_nm_would_add_uOhm_cm": {"r²SCAN": 1.79, "PBEsol": 1.78, "LAK": 1.83}, "resistance_over_that_of_a_wall_that_scatters_every_electron_at_random": {"r²SCAN": 0.2, "PBEsol": 0.2, "LAK": 0.21}, "another_form_of_this_boundary": {"about": "In r²SCAN, the next form, as the relaxation's mesh ranked them.", "energy_J_m2": 0.79, "specific_resistance_fOhm_m2": 0.172}, "the_boundary": {"about": "In r²SCAN, against the perfect crystal with as many atoms. An atom is disturbed if its dozen or so nearest neighbours lie, as a root mean square, over 0.25 Å from their places on either side.", "repeat's_area_A2": 126.6, "excess_volume_A3_per_A2": 0.18, "disturbed_atoms_per_nm2": 45.8, "thickness_of_their_layer_A": 7.0, "change_in_pairs_within_3.05_A_per_nm2": {"Cu–Cu": -12.6}, "shortest_distances_A": {"Cu–Cu": {"here": 2.35, "in_the_bulk": 2.53}}, "roomiest_hole's_distance_to_its_atoms_A": {"here": 1.94, "in_the_bulk": 1.79}}, "structure": {"repeat_in_the_plane_A": [[5.0567, 0.0, 0.0], [0.0, 25.0293, 0.0]], "lower_crystal": {"fills_the_heights_below_A": -0.091, "vectors_A": [[-2.5284, 0.0, 0.0], [0.0, -25.0293, 0.0], [1.264, -2.1926, 0.1812]], "atoms_A": [["Cu", 1.264, 12.515, 0.0]]}, "atoms_between_A": [["Cu", 1.264, 12.515, 0.0], ["Cu", 3.793, 12.515, 0.0], ["Cu", 0.0, 10.299, 0.079], ["Cu", 2.528, 10.299, 0.08], ["Cu", 3.791, 8.08, 0.134], ["Cu", 1.263, 8.08, 0.134], ["Cu", -0.001, 5.907, 0.293], ["Cu", 2.527, 5.907, 0.293], ["Cu", 1.262, 3.74, 0.506], ["Cu", 3.791, 3.74, 0.506], ["Cu", 2.526, 1.544, 0.774], ["Cu", -0.002, 1.544, 0.774], ["Cu", 3.791, 24.419, 1.161], ["Cu", 1.263, 24.419, 1.161], ["Cu", -0.001, 22.228, 1.459], ["Cu", 2.527, 22.228, 1.459], ["Cu", 3.79, 20.015, 1.728], ["Cu", 1.261, 20.015, 1.728], ["Cu", -0.003, 17.839, 1.914], ["Cu", 2.525, 17.839, 1.914], ["Cu", 1.26, 15.596, 1.933], ["Cu", 3.788, 15.596, 1.933], ["Cu", 2.526, 13.369, 1.988], ["Cu", -0.002, 13.369, 1.988], ["Cu", 3.789, 11.172, 2.09], ["Cu", 1.261, 11.172, 2.09], ["Cu", 2.523, 8.96, 2.154], ["Cu", -0.006, 8.96, 2.154], ["Cu", 1.258, 6.799, 2.318], ["Cu", 3.787, 6.799, 2.318], ["Cu", -0.005, 4.667, 2.517], ["Cu", 2.523, 4.667, 2.517], ["Cu", 3.786, 2.484, 2.694], ["Cu", 1.258, 2.484, 2.694], ["Cu", 2.523, 0.356, 3.097], ["Cu", -0.005, 0.355, 3.097], ["Cu", 1.26, 23.215, 3.414], ["Cu", 3.788, 23.215, 3.414], ["Cu", 2.522, 20.998, 3.666], ["Cu", 5.05, 20.998, 3.666], ["Cu", 2.519, 16.415, 3.949], ["Cu", 5.048, 16.415, 3.949], ["Cu", 1.261, 14.164, 3.981], ["Cu", 3.789, 14.164, 3.981], ["Cu", 3.782, 18.701, 4.018], ["Cu", 1.253, 18.701, 4.018], ["Cu", -0.006, 12.033, 4.116], ["Cu", 2.523, 12.033, 4.116], ["Cu", 3.782, 9.799, 4.148], ["Cu", 1.254, 9.799, 4.148], ["Cu", 5.047, 7.647, 4.33], ["Cu", 2.518, 7.647, 4.331], ["Cu", 1.255, 5.559, 4.612], ["Cu", 3.783, 5.559, 4.612], ["Cu", 5.046, 3.389, 4.621], ["Cu", 2.518, 3.389, 4.621], ["Cu", 1.255, 1.334, 5.046], ["Cu", 3.783, 1.334, 5.046], ["Cu", 2.52, 24.286, 5.372], ["Cu", 5.048, 24.286, 5.373], ["Cu", 1.249, 22.102, 5.639], ["Cu", 3.777, 22.102, 5.639], ["Cu", 5.038, 19.994, 5.872], ["Cu", 2.511, 19.994, 5.872], ["Cu", 3.777, 15.471, 5.938], ["Cu", 1.248, 15.471, 5.938], ["Cu", 5.04, 10.658, 6.085], ["Cu", 2.512, 10.658, 6.085], ["Cu", 5.04, 17.556, 6.117], ["Cu", 2.512, 17.555, 6.118], ["Cu", 3.778, 12.852, 6.261], ["Cu", 1.249, 12.852, 6.261], ["Cu", 1.251, 8.375, 6.333], ["Cu", 3.78, 8.375, 6.333], ["Cu", 3.779, 4.034, 6.587], ["Cu", 1.251, 4.034, 6.587], ["Cu", 2.516, 6.193, 6.848], ["Cu", 5.045, 6.193, 6.851], ["Cu", 5.044, 1.933, 7.116], ["Cu", 2.515, 1.932, 7.116], ["Cu", 2.508, 23.181, 7.487], ["Cu", 5.036, 23.18, 7.487], ["Cu", 3.774, 18.94, 7.692], ["Cu", 1.246, 18.94, 7.692], ["Cu", 5.04, 14.486, 7.723], ["Cu", 2.512, 14.486, 7.723], ["Cu", 3.774, 10.154, 8.049], ["Cu", 1.246, 10.155, 8.049], ["Cu", 1.244, 0.106, 8.347], ["Cu", 3.773, 0.106, 8.347], ["Cu", 2.51, 20.912, 8.381], ["Cu", 5.038, 20.911, 8.383], ["Cu", 3.775, 16.55, 8.397], ["Cu", 1.247, 16.55, 8.397], ["Cu", 2.512, 8.032, 8.512], ["Cu", 5.04, 8.032, 8.513], ["Cu", 5.038, 12.229, 8.6], ["Cu", 2.51, 12.229, 8.6], ["Cu", 2.512, 4.189, 8.64], ["Cu", 5.04, 4.189, 8.64], ["Cu", 3.772, 22.754, 9.561], ["Cu", 1.244, 22.754, 9.561], ["Cu", 1.245, 6.117, 9.587], ["Cu", 3.774, 6.117, 9.587], ["Cu", 2.506, 1.912, 9.587], ["Cu", 5.035, 1.912, 9.587], ["Cu", 2.51, 18.416, 9.69], ["Cu", 5.038, 18.417, 9.69], ["Cu", 3.774, 14.195, 9.782], ["Cu", 1.246, 14.195, 9.782], ["Cu", 5.036, 10.079, 10.07], ["Cu", 2.508, 10.079, 10.07], ["Cu", 3.773, 20.409, 10.56], ["Cu", 1.244, 20.409, 10.56], ["Cu", 5.036, 24.66, 10.563], ["Cu", 2.507, 24.66, 10.563], ["Cu", 2.509, 16.16, 10.678], ["Cu", 5.037, 16.16, 10.678], ["Cu", 1.244, 3.781, 10.749], ["Cu", 3.772, 3.781, 10.749], ["Cu", 1.243, 12.016, 10.894], ["Cu", 3.771, 12.016, 10.894], ["Cu", 5.035, 7.846, 10.961], ["Cu", 2.507, 7.846, 10.961], ["Cu", 5.035, 22.324, 11.666], ["Cu", 2.507, 22.324, 11.666], ["Cu", 3.77, 1.493, 11.751], ["Cu", 1.242, 1.493, 11.751], ["Cu", 3.772, 18.086, 11.792], ["Cu", 1.244, 18.086, 11.792], ["Cu", 2.507, 5.616, 11.87], ["Cu", 5.035, 5.616, 11.87], ["Cu", 5.035, 13.919, 11.931], ["Cu", 2.507, 13.919, 11.931], ["Cu", 3.77, 9.728, 12.133], ["Cu", 1.242, 9.728, 12.133], ["Cu", 1.241, 24.237, 12.732], ["Cu", 3.77, 24.237, 12.732], ["Cu", 5.035, 20.032, 12.746], ["Cu", 2.507, 20.032, 12.746], ["Cu", 3.77, 15.836, 12.899], ["Cu", 1.242, 15.836, 12.899], ["Cu", 5.034, 3.357, 12.914], ["Cu", 2.506, 3.357, 12.914], ["Cu", 2.505, 11.655, 13.077], ["Cu", 5.033, 11.655, 13.077], ["Cu", 3.77, 7.466, 13.113], ["Cu", 1.241, 7.466, 13.113], ["Cu", 1.241, 21.947, 13.801], ["Cu", 3.769, 21.947, 13.801], ["Cu", 2.504, 1.085, 13.919], ["Cu", 5.032, 1.085, 13.919], ["Cu", 2.505, 17.745, 13.936], ["Cu", 5.034, 17.745, 13.936], ["Cu", 1.24, 5.218, 14.071], ["Cu", 3.769, 5.218, 14.071], ["Cu", 1.24, 13.563, 14.083], ["Cu", 3.768, 13.563, 14.083], ["Cu", 5.032, 9.363, 14.239], ["Cu", 2.504, 9.364, 14.239], ["Cu", 2.503, 23.851, 14.899], ["Cu", 5.032, 23.851, 14.899], ["Cu", 3.768, 19.663, 14.924], ["Cu", 1.24, 19.662, 14.925], ["Cu", 5.031, 15.471, 15.085], ["Cu", 2.503, 15.471, 15.085], ["Cu", 3.767, 2.956, 15.085], ["Cu", 1.239, 2.956, 15.085], ["Cu", 1.238, 11.279, 15.246], ["Cu", 3.766, 11.279, 15.246], ["Cu", 2.503, 7.09, 15.271], ["Cu", 5.031, 7.09, 15.271]], "upper_crystal": {"fills_the_heights_above_A": 15.626, "vectors_A": [[-2.5284, 0.0, 0.0], [-1.2642, -4.1716, 0.0], [1.2645, 1.8993, 1.081]], "atoms_A": [["Cu", -0.025, 15.471, 15.085]]}}, "notes_on_the_results": {"doubts": ["Atoms in the middle between the two boundaries lie up to 0.3 Å from the crystal's sites, so the junction is strained where it meets the perfect crystals, and a longer cell may give other values.", "In PBEsol: a crystal's potential in the slab strays from its bulk's by over 0.15 eV somewhere, so the slab may be too short."]}, "run_times": ["r²SCAN relaxation of the bulk, in our DFT code (1 atoms): 6 s on 16 vCPUs (AMD EPYC).", "r²SCAN relaxation of the two strained crystals, in our DFT code (1 atoms): 28 s on one H200.", "search for the boundary's low forms, on the learned potentials NEP89, PET-MAD-XS and PET-MAD, 3 runs: 2,835 to 3,001 s each on 32 vCPUs (AMD EPYC, Intel Xeon).", "r²SCAN relaxation of a form of the boundary, in our DFT code, 5 runs (328 to 356 atoms): 52 to 73 s each on one H100.", "r²SCAN single points of the grains' perfect crystals, in our DFT code (1 atoms): 34 s on 16 vCPUs (AMD EPYC).", "r²SCAN single point of the bicrystal, in our DFT code, 2 runs (330 to 356 atoms): 200 to 238 s each on one H100.", "r²SCAN single points of the grains' perfect crystals, in our DFT code (1 atoms): 15 s on one H100.", "PBEsol relaxation of the bulk, in our DFT code (1 atoms): 6 s on 16 vCPUs (AMD EPYC).", "PBEsol single point of the bicrystal, in our DFT code (330 atoms): 109 s on one H100.", "PBEsol single points of the grains' perfect crystals, in our DFT code (1 atoms): 12 s on one H100.", "RPBE relaxation of the bulk, in our DFT code (1 atoms): 6 s on 16 vCPUs (AMD EPYC).", "RPBE single point of the bicrystal, in our DFT code (330 atoms): 127 s on one H100.", "RPBE single points of the grains' perfect crystals, in our DFT code (1 atoms): 18 s on one H100.", "r²SCAN transmission in our DFT code, 2 runs (506 to 518 atoms): 400 to 437 s each on one H100.", "PBEsol transmission in our DFT code (506 atoms): 337 s on one H100.", "transmission in our DFT code, with no result as it ran out of memory: 163 s on one H100.", "LAK transmission in our DFT code, in which at least one calculation stopped for want of memory: 3 s on 32 vCPUs (AMD EPYC).", "LAK transmission in our DFT code (506 atoms): 763 s on one H100."]}